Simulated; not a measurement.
{"formula": "KGa(SeO3)2", "space_group": "Pnma", "property": "refractive index and optical absorption", "method": {"name": "r²SCAN by independent particles, moved to HSE06's gap, without excitons, local fields, phonons or spin–orbit coupling", "program": "dft", "known_error": "In our tests on 54 crystals with direct gaps over 1.2 eV, it missed the refractive index measured below the gap by 3% on average, while Abbe numbers were about a quarter too high, and absorption near the edge was often only half the measured."}, "notes": ["The remaining notes are on the crystal's structure and ground state.", "The gap in r²SCAN is typically 20 to 30% too narrow, by our tests."], "values": {"refractive_index_at_long_wavelengths": 1.81, "electronic_permittivity": 3.27, "refractive_index_at_589_nm": 1.84, "refractive_index_at_589_nm_by_polarisation": {"along a": 1.85, "along b": 1.88, "along c": 1.78}, "birefringence_at_long_wavelengths": 0.092, "birefringence_at_589_nm": 0.099, "abbe_number": 38, "onset_of_direct_absorption_at_1_per_μm_eV": 5.31, "onset_above_band_gap_eV": 0.18, "onset_of_direct_absorption_at_10_per_μm_eV": 5.82, "direct_absorption_at_589_nm_per_μm": 0, "efficiency_of_an_ideal_solar_cell_0.5_μm_thick_by_direct_absorption_percent": 0.0}, "structure": {"cell": {"a": 14.98, "b": 5.343, "c": 7.339}, "sites": [["K", "4c", 0.1111, 0.25, 0.0708], ["Ga", "4c", 0.3722, 0.25, 0.1909], ["Se", "4c", 0.0231, 0.25, 0.6155], ["Se", "4c", 0.2253, 0.25, 0.494], ["O", "4c", 0.3371, 0.25, 0.4488], ["O", "4c", 0.4113, 0.25, 0.93], ["O", "8d", 0.0333, 0.003, 0.7608], ["O", "8d", 0.2208, 0.005, 0.6432]], "relaxed_in": "r²SCAN", "starting_structure": "a measured one from the Crystallography Open Database"}, "ground_state": {"method": "r²SCAN", "program": "dft", "energy_above_hull_meV_per_atom": 0, "magnetic_order": "none"}, "notes_on_the_results": {"notes": ["Every transition is moved up by 0.98 eV, which makes the least direct gap 5.13 eV, as in HSE06. That is also its band gap.", "The transition across r²SCAN's least direct gap, at Γ, is weak: its Kane energy 2|p|²/m is 0.94 eV, as a mean over polarisations (2.8 along a, 0.00 along b and 0.00 along c). The first transition at that point whose mean Kane energy is 1 eV or more lies 0.88 eV higher.", "Some polarisation reaches 1 per μm at 5.15 eV, and at 5.87 eV all of them do, a spread of 0.72 eV. By axis, it is first reached at 5.15 eV along a, 5.87 eV along b and 5.68 eV along c.", "Up to 12 eV, the mean ε₂, smoothed by 0.1 eV, has peaks of 3.2 at 6.7 eV, 3.6 at 7.9 eV and 2.9 at 10.8 eV.", "The onsets share the error of HSE06's gap. In our tests on crystals other than halides to which it gave 4 to 6 eV, HSE06 missed 14 measured band gaps by 0.4 eV on average, nearly always too narrow, and 28 edges of absorption by as much, either way."]}, "run_times": {"this_property": ["HSE06 single point with band energies (40 atoms, 8 k-points, bands at 5 k-points): 48 s on 16 vCPUs (AMD EPYC).", "r²SCAN single point with independent-particle optics (40 atoms, 36 k-points, 18-point k-mesh for the optics, 304 bands, k·p interpolation between the k-points): 45 s on 16 vCPUs (AMD EPYC).", "r²SCAN single point with independent-particle optics (40 atoms, 36 k-points, 1 k-point for the optics, 70 empty bands): 25 s on 16 vCPUs (AMD EPYC).", "Together these used 31 vCPU-minutes."]}}